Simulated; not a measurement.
{"formula": "RbBe2P3O10", "space_group": "C2/c", "property": "point defect", "of": {"defect": "interstitial Rb"}, "method": {"name": "HSE06 supercell at one k-point, with the atoms held where r²SCAN left them after a search in PBEsol, and corrected for its size", "program": "VASP 6.6.1, with our DFT code for the band gap and the permittivities, and pydefect 0.10.1 for the correction"}, "notes": ["Charges from +1 to −1 were calculated, in a supercell of 128 atoms whose images lie 12.2 Å apart. There, at one mean-value k-point, away from Γ, VASP relaxed six defect structures with PBEsol, and then, with r²SCAN, the best at each charge that the defect held. A relaxation stops, often at its first step in the second functional, once it is predicted to gain under 4 meV more in the first or 8 meV in the second, and that gain is counted. One that runs out of steps may have up to 50 meV left. The size correction (after Kumagai and Oba) uses a static permittivity of 4.7 to 6.1 by axis.", "Only its likeliest places were calculated, so a lower one may have been missed. Only the nearest neighbours are listed, so longer bonds may be left out.", "The remaining notes are on the crystal's structure and ground state.", "The gap in r²SCAN is typically 20 to 30% too narrow, by our tests."], "caution": "Some of these results are doubtful; see the notes after them.", "structure": {"cell": {"a": 12.213, "b": 8.715, "c": 8.956, "beta": 117.4}, "sites": [["Rb", "4e", 0, 0.2001, 0.25], ["Be", "8f", 0.2438, 0.0438, 0.0623], ["P", "4e", 0, 0.6188, 0.25], ["P", "8f", 0.1828, 0.1849, 0.7467], ["O", "8f", 0.0486, 0.2709, 0.6523], ["O", "8f", 0.106, 0.4727, 0.8763], ["O", "8f", 0.1707, 0.0675, 0.8625], ["O", "8f", 0.1955, 0.115, 0.6018], ["O", "8f", 0.2246, 0.1893, 0.1629]], "relaxed_in": "r²SCAN", "starting_structure": "a measured one from the Crystallography Open Database"}, "values": {"host_band_gap_eV": 7.6, "stable_charges": [1, 0], "further_charges_may_be_stable": true, "transition_levels": [{"charges": "+1/0", "above_valence_band_eV": 6.14, "below_conduction_band_eV": 1.46}]}, "ground_state": {"method": "r²SCAN", "program": "our DFT code", "energy_above_hull_meV_per_atom": 0, "magnetic_order": "none"}, "notes_on_the_results": {"notes": ["VASP then ran HSE06 on two of the defect's structures and on the perfect cell, with the atoms held. Those are the states that were stable in r²SCAN or might become so, and the hybrid hasn't tested any other charge. The valence-band top is the perfect cell's highest level, moved by r²SCAN's step from its k-point to the true top, and the gap of 7.6 eV is HSE06's by our DFT code.", "As the Fermi level rises through the gap, the defect's charge goes from +1 to 0. (+1/0) lies 6.14 eV above the valence-band top and 1.46 eV below the conduction-band bottom. No negative state was found to be stable in the gap (but no starting structure put a second electron into the first one's distortion).", "Counting from the valence-band top, the study from r²SCAN's energies, in the same gap, has (+1/0) at 4.90 eV. That study's energy at a charge of 0 isn't plain r²SCAN's, whose self-interaction tends to spread a carrier. The trapped electron's energy is taken from its orbital, as calculated in the same structure without that carrier. Not all of that study's levels are settled.", "At a charge of +1, it has 8 O at 2.58 to 3.05 Å and 2 P at 2.97 to 3.00 Å. At a charge of 0, with one unpaired electron and 68% of the atoms' spin on one P and one O, it has 7 O at 2.67 to 3.16 Å and 2 P at 3.08 to 3.20 Å, and 3 O atoms have moved 0.7 to 0.9 Å off their sites.", "With self-interaction taken out, the study in r²SCAN traps an electron 2.70 eV from the conduction-band bottom, at a charge of 0. Methods can differ by half an eV or more on such a carrier, even on one structure.", "HSE06 often makes so wide a gap too narrow, by a few tenths of an eV or, in the widest, by over 2 eV, so levels may lie further from one edge or both than is given, and one just inside the true gap may be missed."], "on_the_method": {"known_error": "This sort of defect wasn't checked systematically, but donors' levels deeper than 0.1 eV were 0.3 eV from measured ones on average, and anion vacancies' 0.5 eV."}}, "run_times": {"this_property": ["Our DFT code, r²SCAN single point (32 atoms, 3×3×3 k-mesh): 12 s on 4 vCPUs (AMD EPYC).", "Our DFT code, HSE06 single point with band energies (32 atoms, 16 k-points, bands at 1 k-point): 68 s on 16 vCPUs (AMD EPYC).", "Our DFT code, r²SCAN single point with band energies (32 atoms, 48 k-points, bands at 4 k-points): 10 s on 16 vCPUs (AMD EPYC).", "Our DFT code, r²SCAN DFPT Γ-point phonons, permittivity and Born charges with their ground state (32 atoms, 3×3×3 k-mesh, further k-points of its own for the field's response): 52 s on 16 vCPUs (AMD EPYC).", "pydefect, finite-size charge corrections, 13 runs: 2 to 9 s each on 4 vCPUs, summing to 41 s.", "Its runs, timed or not, include those on the perfect crystal, and the semilocal search for the defect's structures."]}}